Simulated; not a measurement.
{"formula": "Na6ICl5", "space_group": "C2/m", "property": "relaxed structure and formation energy", "method": {"name": "r²SCAN+rVV10", "program": "dft"}, "notes": ["A learned potential took the relaxation's first steps, and DFT finished it. No distortion of lower symmetry was looked for, except any that an order of spins or orbitals brings, so the crystal may be unstable against one.", "The values with spin–orbit coupling rest on a further run, with no atom moved. All the others leave it out.", "The hull is built from a list of measured and predicted phases of these elements, in the same method. Most of those were relaxed by a learned potential and then loosely by DFT, which in a few left the potential's cell as it was.", "A label such as Na1 counts that element's sites, in the structure's order.", "The formation energy is relative to bcc Na, solid I₂ and Cl₂ molecules.", "Our list of phases has no other structure of this formula, so none was compared.", "The gap of a halide in r²SCAN+rVV10 is typically 25 to 35% too narrow, by our tests.", "With spin–orbit coupling a gap in r²SCAN+rVV10 is usually too narrow, so it needn't be nearer the real one than the gap without."], "values": {"formation_energy_eV_per_atom": -2.009, "energy_above_hull_meV_per_atom": 26, "cohesive_energy_eV_per_atom": 3.24, "band_gap_eV": 5.03, "gap_is_direct": true, "least_direct_gap_eV": 5.03, "density_g_per_cm3": 2.6, "volume_Å3_per_atom": 23.49, "magnetic_order": "none", "formation_energy_with_spin_orbit_eV_per_atom": -2.006, "band_gap_with_spin_orbit_eV": 4.83, "least_direct_gap_with_spin_orbit_eV": 4.83, "dimensions_of_bonding": 3, "is_polar": false, "nearest_neighbours_Å": {"Na–Cl": 2.7, "Na–I": 3.02}, "neighbours": {"Na1": "5 Cl (1 at 2.70, 2 at 2.85 and 2 at 2.87 Å) and 1 I at 3.03 Å [NaCl₅I octahedron, angles 86 to 94°]", "Na2": "5 Cl at 2.71 to 2.91 Å and 1 I at 3.02 Å [NaCl₅I octahedron, angles 86 to 94°]", "I": "6 Na (4 at 3.02 and 2 at 3.03 Å)", "Cl1": "6 Na (2 at 2.70 and 4 at 2.90 Å)", "Cl2": "6 Na (2 at 2.83, 2 at 2.84 and 2 at 2.85 Å)", "Cl3": "6 Na (2 at 2.71, 2 at 2.87 and 2 at 2.91 Å)"}, "shortest_distances_of_other_pairs_Å": {"Na–Na": 3.87}, "lowest_mixture_of_other_formulas": [{"formula": "NaCl", "space_group": "Fm-3m", "share_of_atoms": 0.833, "formation_energy_eV_per_atom": -2.147, "structure_is_from": "the Materials Project"}, {"formula": "NaI", "space_group": "Fm-3m", "share_of_atoms": 0.167, "formation_energy_eV_per_atom": -1.472, "structure_is_from": "the Materials Project"}], "energy_above_that_mixture_meV_per_atom": 26}, "structure": {"cell": {"a": 7.023, "b": 12.153, "c": 7.008, "beta": 109.55}, "sites": [["Na", "4i", 0.267, 0, 0.738], ["Na", "8j", 0.2358, 0.3221, 0.7423], ["I", "2a", 0, 0, 0], ["Cl", "2d", 0, 0.5, 0.5], ["Cl", "4g", 0, 0.3336, 0], ["Cl", "4h", 0, 0.1654, 0.5]], "relaxed_in": "r²SCAN+rVV10", "before_relaxation": {"source": "a calculated one from the Alexandria database", "space_group": "C2/m", "cell": {"a": 7.161, "b": 12.46, "c": 7.149, "beta": 109.76}, "sites": [["Na", "4i", 0.266, 0, 0.7363], ["Na", "8j", 0.2368, 0.3214, 0.7444], ["I", "2a", 0, 0, 0], ["Cl", "2d", 0, 0.5, 0.5], ["Cl", "4g", 0, 0.3341, 0], ["Cl", "4h", 0, 0.1666, 0.5]]}}, "notes_on_the_results": {"notes": ["Through its 1 I and 5 Cl, each Na shares edges with 12 Na, and corners with 6 Na (Na–Cl/I–Na 174 to 180°).", "The relaxed crystal is itself among the listed phases, one from Alexandria.", "No moments survive from a start with parallel spins.", "The band gap is direct, at Γ. The valence bands are as high at the zone-boundary point k = (0, 1, 0), to within 0.01 eV. Here k is in the reciprocal axes of the conventional cell."], "on_the_method": {"known_error": "On compounds with a large volume per atom in our tests, it missed measured formation enthalpies by 0.06 eV per atom and volumes by 1.7% on average. Its competing phases and elements may have used any of our builds. Put on one zero, their energies agreed within 0.13 meV per atom in nine of ten, but about one magnetic run in fifty ended in another state."}}, "run_times": {"relaxation_and_ground_state": ["The learned potential PET-MAD, first guess at the structure, which DFT may not use (12 atoms): 12 s on 4 vCPUs (AMD EPYC).", "r²SCAN+rVV10 single point, 2 runs (12 atoms): 8 s (3×3×3 k-mesh) and 20 s (36 k-points, spin-polarised) on 4 vCPUs (Intel Xeon).", "r²SCAN+rVV10 single point (12 atoms, 135 k-points): 9 s on 16 vCPUs (Intel Xeon).", "r²SCAN+rVV10 relaxation (12 atoms, 36 k-points, 4 steps): 9 s on 16 vCPUs (Intel Xeon).", "r²SCAN+rVV10 single point with band energies (12 atoms, 36 k-points, bands at 65 k-points): 10 s on 16 vCPUs (Intel Xeon).", "r²SCAN+rVV10 single point with band energies (12 atoms, 36 k-points, bands at 18 k-points): 14 s on 4 vCPUs (Intel Xeon).", "r²SCAN+rVV10+SOC single point with band energies, 2 runs (12 atoms, 3×3×3 k-mesh): 6 s (with a search for the band edges over many further k-points) and 10 s (bands at 11 k-points) on 16 vCPUs.", "Together these used 15 vCPU-minutes."]}}